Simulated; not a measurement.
{"formula": "Fe3Sn2", "space_group": "R-3m", "property": "magnetic ground state among collinear orders", "method": {"name": "r²SCAN", "program": "dft", "known_error": "On metals of V to Ni other than oxides and halides in our tests, it told rightly whether a magnet has a net moment or is an antiferromagnet in 82 of 96, made strong magnets' net moments 14% too large on average, and gave moments to 13 of 22 that have no magnetic order."}, "notes": ["The moments are spins alone, and a site's is that within a sphere whose radius is about 0.4 of its atom's shortest bond.", "A label such as Sn1 counts that element's sites, in the structure's order.", "The values with spin–orbit coupling rest on a further run, with no atom moved and the spins started along c. All the others leave it out.", "Moments that are too large can reverse the polarisation's sign, as they do in iron.", "r²SCAN puts the magnetic metals Cr, Fe and Co too low in energy beside many of their compounds, so one that has been made can seem unstable, most of all where that element is among its competing phases. r²SCAN puts grey tin, the reference for Sn, about 0.1 eV per atom too far below white tin, the metal (against the real difference in Mehl et al., arXiv:2010.07168). So a metal's formation energy can be about 0.1 eV too high for each Sn atom, as our fit to measured intermetallics also finds, with a wide scatter. That changes its energy above the hull only where elemental Sn is a competing phase.", "In our tests r²SCAN made most magnetic metals' net moments too large, a few by over half. A weak moment can be several times too large, and even a large one may not be real."], "caution": "Some of these results are doubtful; see the notes after them.", "values": {"magnetic_order": "ferromagnetic", "kind_of_order_is_decided_in_this_method": true, "net_moment_μB_per_formula_unit": 7.32, "magnetisation_T": 1.04, "site_moments_μB": {"Fe": 2.64, "Sn1": -0.11, "Sn2": -0.08}, "spin_polarisation_at_fermi_level_percent": -23, "with_spin_orbit": {"sizes_of_spin_moments_μB": {"Fe": 2.6}, "net_spin_moment_μB_per_formula_unit": 7.2}, "without_it_on_the_same_k_points": {"sizes_of_spin_moments_μB": {"Fe": 2.6}, "net_spin_moment_μB_per_formula_unit": 7.2}, "list_of_orders": [{"order": "parallel spins", "energy_meV_per_magnetic_atom": 0}, {"order": "spins opposed in none of the Fe–Fe pairs at 2.55 Å, none at 2.58 Å, none at 2.77 Å and all at 4.55 Å", "energy_meV_per_magnetic_atom": 10.4}, {"order": "spins opposed in none of the Fe–Fe pairs at 2.55 Å, none at 2.58 Å, 2/3 at 2.77 Å and 1/3 at 4.55 Å", "energy_meV_per_magnetic_atom": 99}, {"order": "spins opposed in none of the Fe–Fe pairs at 2.55 Å, all at 2.58 Å, none at 2.77 Å and none at 4.55 Å", "energy_meV_per_magnetic_atom": 135}]}, "measured": ["The measured magnetic order is ferromagnetic, by magnetic force microscopy, on a single crystal (Xie et al., Advanced Science, 2024).", "The measured net moment is about 5.91 μB per formula unit, at 5 K (quoted by Li et al., arXiv:2002.09872, 2020).", "Another published value of the net moment is about 6.3 μB per formula unit, at 5 K, by magnetometry, on a single crystal (Wang et al., arXiv:1610.04970, 2016).", "A real order can be non-collinear, or repeat over a longer distance than any of the few arrangements that are calculated.", "A measured moment includes the orbital part, which a calculation without spin–orbit coupling leaves out.", "Measured: net moment 1.26 μB/atom (roughly, at 5 K, by magnetometry, on a single crystal).", "Measured: net moment 1.18 μB/atom (roughly, at 5 K).", "Measured: ordered moment 2.1 μB (single crystal, for Fe, 5 K, saturation magnetization per Fe).", "Measured: ordered moment 2.02 μB (rhombohedral, for Fe, 4.2 K)."], "structure": {"cell": {"a": 5.326, "c": 20.006}, "sites": [["Fe", "18h", 0.1598, 0.8402, 0.4469], ["Sn", "6c", 0, 0, 0.1043], ["Sn", "6c", 0, 0, 0.3303]], "relaxed_in": "r²SCAN", "starting_structure": "a calculated one from the Materials Project"}, "ground_state": {"method": "r²SCAN", "program": "dft", "energy_above_hull_meV_per_atom": 70}, "notes_on_the_results": {"notes": ["By their coarse meshes of k-points, the list's energies can be several meV off.", "The polarisation is averaged over about 0.1 eV, and is negative since it favours the minority spin.", "Learned potentials relaxed some other structures of this formula and put them higher, and DFT didn't calculate them, so one may still be lower.", "This is the lowest state found from 11 collinear starts. The list's distances and energies, per Fe, are from rougher runs with fewer k-points, on the structure relaxed from parallel spins. With the two compared states relaxed and with the full k-points, the best other state lies 9.7 meV per Fe higher. The list leaves out further states, from +136 up."]}}